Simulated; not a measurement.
{"subject": "Segregation of H as an interstitial to the coincidence interface of Al3Sc(111) with Ti-terminated TiN(111)", "series": ["Guests as interstitials at the coincidence interface of Al3Sc(111) with Ti-terminated TiN(111), in which the guest changes", "H as an interstitial at the interfaces of Al3Sc (L12), in which the other material or the faces that meet changes"], "method": "Plane-wave PAW r²SCAN, at a cutoff of 510 eV, with no spin–orbit coupling, zero-point energy or entropy. The periodic cell has 156 sites and one guest for every 0.87 nm² of the interface, 10.0 Å from its images. Its size is fixed, and its second interface, whose atoms are held, is 14.3 Å away across the Al3Sc. The learned potential PET-MAD proposed forms at the interface from 58 starts. r²SCAN relaxed 6 of those forms, mostly the likeliest to be lowest. The perfect crystal, in a cell of 108 sites, was searched likewise. Throughout, the perfect crystal included, the guest is an added atom. It may prefer another sort of site, which isn't compared here. A guest beside a vacancy wasn't tried, and a large one may lie lower there. Nor was it tried on the sites of the TiN or inside that, where it may lie lower. Relaxations ran to 0.015 eV/Å, looser than the program's default, on 4 k-points with a Gaussian smearing of 0.25 eV. Each energy is a single point on 28 k-points, at a smearing of 0.15 eV, with a search for lower electronic states, extrapolated to no smearing. In those the program solves a few k-points and interpolates to the rest, which isn't its default, and the search's trials take a coarser mesh. The other cells' meshes are about as dense. The other methods are such single points on r²SCAN's lowest structures, scaled to their own volume of Al3Sc: PBEsol (480 eV, lengths × 0.9961) and RPBE (480 eV, lengths × 1.0128). Neighbours are an element's atoms up to 1.25 times as far as its nearest. A Bader charge is left out where the program warned that the basins are ill-defined. A segregation energy is a form's energy less that of the guest's lowest form in the perfect crystal, so a negative one means that the interface binds it. Whether the guest would dissolve or precipitate isn't tested.", "known_errors": "In our tests on 6 cases at interfaces, twice the area moved the lowest segregation energy by 0.04 eV on average (8% of the mean size, and at most 0.11 eV), and the change in the work of separation by 0.07 eV on average (8% of the mean size, and at most 0.18 eV). Harder searches on other potentials found a form over 0.05 eV lower, in the bulk or at the interface, in none of 20 random cases, and on the faces in 4 of 20. None of those tests had a compound wire or SiO2. An added guest in a conducting compound has many forms. ", "lab_check": "Too few measurements could be compared to pass or fail our segregation energies at interfaces. Against the only one, a loosely measured enthalpy at Al's interface with Al₂O₃, r²SCAN bound the guest too weakly, by 57% of the measured size.", "clean_interface": {"method": "r²SCAN", "surface_cells_of_wire_and_partner": [1, 4], "angle_between_their_shortest_lattice_vectors_deg": 0.0, "wire_strain_percent": 0, "partner_principal_strains_percent": [-3.4, -3.4], "wire_thickness_A": 14.3, "partner_thickness_A": 9.7, "wire_atoms_in_a_full_layer": 12, "wire_atoms_added_at_the_interface": 0, "wires_outer_layers": [{"atoms": 12, "spacing_from_the_partners_first_layer_A": 2.33}], "pairs_across_the_interface": {"Al-N": {"shortest_A": 3.82}, "Al-Ti": {"shortest_A": 2.82, "within_3.37_A": {"pairs_per_nm2": 31.1, "mean_A": 2.82}}, "Sc-N": {"shortest_A": 4.02}, "Sc-Ti": {"shortest_A": 3.0, "within_3.96_A": {"pairs_per_nm2": 10.4, "mean_A": 3.0}}}, "work_of_separation_J_m2": 3.97, "work_of_parting_one_layer_within_the_wire_J_m2": 2.72, "found_by": "learned potentials' searches over translations and the number of the wire's formula units, with the lowest forms relaxed in r²SCAN. The orientation and termination were chosen, and the interface was kept sharp."}, "in_the_perfect_crystal": [{"form": "interstitial", "r²SCAN": {"nearest_site_of_the_clean_cell_A": 1.67, "guest_to_neighbours_A": {"Al": [1.81, 1.82], "Sc": [2.07, 2.07]}, "guest_Voronoi_volume_A3": 9.4, "largest_move_of_the_host_A": 0.14, "guest_Bader_charge_e": -1.11}}, {"form": "interstitial", "r²SCAN": {"nearest_site_of_the_clean_cell_A": 1.71, "guest_to_neighbours_A": {"Al": [1.84, 1.84, 1.85], "Sc": [1.92]}, "guest_Voronoi_volume_A3": 10.1, "largest_move_of_the_host_A": 0.13, "guest_Bader_charge_e": -1.16, "above_the_lowest_eV": 0.0}}], "at_the_interface": [{"form": "interstitial, 0.4 Å from the plane, towards the TiN", "such_places_per_nm2": 3.46, "r²SCAN": {"nearest_site_of_the_clean_cell_A": 1.75, "guest_to_neighbours_A": {"Ti": [1.85, 1.85, 1.85], "Sc": [1.86], "N": [2.54, 2.54, 2.54]}, "guest_Voronoi_volume_A3": 9.6, "largest_move_of_the_host_A": 0.11, "guest_Bader_charge_e": -0.77, "segregation_energy_eV": -1.42}}, {"form": "interstitial, on the plane", "such_places_per_nm2": 10.37, "r²SCAN": {"nearest_site_of_the_clean_cell_A": 1.91, "guest_to_neighbours_A": {"Ti": [1.9, 1.9, 2.25], "Sc": [1.95], "Al": [2.26, 2.27], "N": [2.36]}, "guest_Voronoi_volume_A3": 8.8, "largest_move_of_the_host_A": 0.08, "segregation_energy_eV": -0.79}}, {"form": "interstitial, 0.5 Å from the plane, towards the TiN", "such_places_per_nm2": 10.37, "r²SCAN": {"nearest_site_of_the_clean_cell_A": 1.57, "guest_to_neighbours_A": {"Al": [1.74], "Ti": [1.82, 1.82, 1.83]}, "guest_Voronoi_volume_A3": 9.0, "largest_move_of_the_host_A": 0.17, "segregation_energy_eV": -0.68}}, {"form": "interstitial, 0.2 Å from the plane, towards the TiN", "such_places_per_nm2": 3.46, "r²SCAN": {"nearest_site_of_the_clean_cell_A": 1.95, "guest_to_neighbours_A": {"Ti": [1.92, 1.92, 1.92], "Al": [2.13, 2.13, 2.13], "N": [2.27]}, "guest_Voronoi_volume_A3": 8.0, "largest_move_of_the_host_A": 0.08, "segregation_energy_eV": -0.63}}, {"form": "interstitial, 0.7 Å from the plane", "such_places_per_nm2": 10.37, "r²SCAN": {"nearest_site_of_the_clean_cell_A": 1.67, "guest_to_neighbours_A": {"Al": [1.81, 1.81], "Ti": [1.81], "Sc": [1.9]}, "guest_Voronoi_volume_A3": 9.5, "largest_move_of_the_host_A": 0.15, "segregation_energy_eV": -0.57}}, {"form": "interstitial, 2.4 Å from the plane", "such_places_per_nm2": 20.74, "r²SCAN": {"nearest_site_of_the_clean_cell_A": 1.71, "guest_to_neighbours_A": {"Al": [1.86, 1.87], "Sc": [2.02, 2.04]}, "guest_Voronoi_volume_A3": 9.5, "largest_move_of_the_host_A": 0.16, "guest_Bader_charge_e": -1.06, "segregation_energy_eV": -0.23}}], "lowest_form": {"segregation_energy_eV": {"r²SCAN": -1.42, "PBEsol": -1.31, "RPBE": -1.29}, "agreement": "The methods agree on the sign. In r²SCAN, PBEsol and RPBE the interface binds the guest. They span 0.13 eV, or 9% of the largest."}, "cohesion": {"method": "The cell is parted between its two materials by 13 Å of vacuum, with a dipole correction, and relaxed. The change in the work of separation is the guest's energy on the faces less that in its lowest form at the interface (Rice and Wang's measure), so a positive one strengthens it and a negative one embrittles it. This is ideal brittle parting, with no plasticity, and it matters only as far as the guest gathers there. r²SCAN relaxed 4 of the potential's forms on the faces. The two materials stay joined at the cell's second interface.", "lab_check": "This sort missed its lab check, of the sign of a guest's effect on adhesion. With the guest in the lowest form that counted on either face, r²SCAN (in some cases r²SCAN+rVV10) had the right sign in 12 of 13 cases where it lowers a measured adhesion, and in 6 of 11 where it raises one (3 of 11 before we found values on oxides' faces unsound, and stopped counting them). With the guest kept on the wire's face those were 9 of 13 and 9 of 11. Most of the measurements are loose, and a bare face can be far more reactive than a real one.", "doubts": ["Some of these results are doubtful; see the notes after them."], "with_the_guest_on_the_face_of_the_wire": {"form": "added, 0.8 Å beyond the outermost plane of the face of Al3Sc", "r²SCAN": {"guest_to_neighbours_A": {"Al": [1.88, 1.88], "Sc": [2.02]}, "largest_move_of_the_host_A": 0.09, "guest_Bader_charge_e": -0.92, "change_in_work_function_eV": -0.05, "segregation_energy_eV": -1.24}, "change_in_work_of_separation_eV_per_guest": {"r²SCAN": 0.18, "PBEsol": 0.2, "RPBE": 0.15}, "at_this_coverage": {"r²SCAN": {"J_m2": 0.03, "percent_of_the_clean_work": 0.8}}, "agreement": "The methods agree on the sign. In r²SCAN, PBEsol and RPBE it raises the work of this parting, which isn't the easiest. They span 0.05 eV, or 25% of the largest."}, "with_the_guest_on_the_face_of_the_other_material": {"form": "added, 1.0 Å beyond the outermost plane of the face of TiN", "r²SCAN": {"guest_to_neighbours_A": {"Ti": [1.96, 1.96, 1.96]}, "largest_move_of_the_host_A": 0.02, "guest_Bader_charge_e": -0.72, "change_in_work_function_eV": -0.02, "segregation_energy_eV": -2.03}, "change_in_work_of_separation_eV_per_guest": {"r²SCAN": -0.61, "PBEsol": -0.64, "RPBE": -0.66}, "at_this_coverage": {"r²SCAN": {"J_m2": -0.11, "percent_of_the_clean_work": -2.8}}, "agreement": "The methods agree on the sign. In r²SCAN, PBEsol and RPBE it lowers the work of separation of the interface. They span 0.05 eV, or 8% of the largest."}, "notes_on_the_results": {"doubts": ["In r²SCAN, PBEsol and RPBE, on the faces, the cell without the guest is magnetic, and the guest can change its moments.", "The clean Al3Sc parts more easily within itself, so this isn't where the joint would break, and its own atoms may also gain by staying on the other face."]}}, "structure": {"about": "The lowest form at the interface, relaxed in r²SCAN, in Å, from the guest outwards. The interface is normal to z.", "cell": [[8.669, 5.005, 0.0], [-8.669, 5.005, 0.0], [0.0, 0.0, 23.978]], "atoms": "H 0.00 0.00 0.00; Ti 1.46 -0.84 0.75; Ti 0.00 1.69 0.74; Ti -1.46 -0.84 0.74; Sc 0.00 0.00 -1.86; N 1.45 0.84 1.91; N 0.00 -1.68 1.91; N -1.45 0.84 1.91; Ti 0.00 0.00 3.14; Al 1.49 -2.47 -1.56; Al 2.89 -0.05 -1.56; Al -1.49 -2.47 -1.56; Al 1.39 2.53 -1.56; Al -2.89 -0.05 -1.56; Al -1.40 2.53 -1.56; Ti 0.00 -3.34 0.68; Ti 2.90 1.67 0.68; Ti -2.90 1.67 0.68; N 0.00 3.35 1.92; N 2.90 -1.68 1.92; N -2.90 -1.68 1.92; Ti -1.44 2.50 3.14; Ti -2.89 0.00 3.14; Ti 1.44 2.50 3.14; Ti 2.89 0.00 3.14; Ti 1.45 -2.50 3.14; Ti -1.45 -2.50 3.14; Al 1.47 -0.85 -4.06; Al -1.48 -0.85 -4.06; Al 0.00 1.71 -4.06; Ti 4.32 -0.84 0.74; Ti 2.89 -3.33 0.74; Ti -2.89 -3.33 0.74; Ti 1.44 4.16 0.74; Ti -1.44 4.16 0.74; Ti -4.32 -0.84 0.74; N 0.00 1.67 4.41; N 1.44 -0.84 4.41; N -1.45 -0.84 4.41; N 2.89 3.33 1.90; N 4.33 0.84 1.90; N -2.89 3.33 1.90; N 1.44 -4.17 1.90; N -1.44 -4.17 1.90; N -4.33 0.84 1.90; Al 4.29 -2.47 -1.56; Al -4.29 -2.47 -1.56; Al 0.00 4.95 -1.56; Sc 0.00 -3.33 -4.01; Sc 2.88 1.67 -4.01; Sc -2.89 1.67 -4.01; N 2.89 1.67 4.41; N -2.89 1.67 4.41; N 0.00 -3.34 4.41; Ti 0.00 5.00 3.14; Ti -4.33 -2.50 3.14; Ti 4.33 -2.50 3.14; Ti -1.44 0.83 5.69; Ti 1.44 0.83 5.69; Ti 0.00 -1.67 5.69; Al 2.89 -3.31 -4.03; Al -2.89 -3.31 -4.03; Al 4.32 -0.85 -4.03; Al 1.43 4.16 -4.03; Al -1.43 4.17 -4.03; Al -4.32 -0.84 -4.03; Sc 5.78 0.00 -1.75; Sc -5.78 0.00 -1.75; N 1.44 4.17 4.41; N -1.44 4.17 4.41; N 4.33 -0.83 4.41; N -4.33 -0.83 4.41; Ti -5.78 0.00 3.13; Ti 5.78 0.00 3.13; Ti 2.89 -1.67 5.69; Ti 0.00 3.34 5.69; Ti -2.89 -1.67 5.69; Al 0.00 -1.68 -6.41; Al 1.45 0.84 -6.41; Al -1.45 0.84 -6.41; N 0.00 0.00 6.92; Ti 4.34 0.83 5.69; Ti -4.34 0.83 5.69; Sc 2.89 -1.67 -6.39; Sc -2.89 -1.67 -6.39; Sc 0.00 3.34 -6.39; N 5.78 1.67 4.41; N -5.78 1.67 4.41; N 1.45 2.50 6.92; N -1.45 2.50 6.92; N 2.89 0.01 6.92; N -2.89 0.01 6.92; N -1.44 -2.51 6.92; N 1.44 -2.51 6.92; Al 1.44 -4.17 -6.40; Al 4.33 0.84 -6.40; Al 2.89 3.33 -6.40; Al -1.44 -4.17 -6.40; Al -2.89 3.33 -6.40; Al -4.33 0.84 -6.40; Ti 0.00 1.66 8.08; Ti 1.44 -0.83 8.08; Ti -1.44 -0.83 8.08; Ti 5.78 -1.67 5.69; Ti -5.78 -1.67 5.69; N 4.33 2.50 6.92; N -4.33 2.50 6.92; N 0.00 -5.00 6.92; Sc 0.00 0.00 -8.78; Ti 2.89 1.67 8.15; Ti -2.89 1.67 8.15; Ti 0.00 -3.34 8.15; N 5.78 0.00 6.92; N -5.78 0.00 6.92; Ti 4.34 -0.83 8.08; Ti -4.34 -0.83 8.08; Al 1.44 -2.51 -8.76; Al -1.45 2.50 -8.76; Al 1.45 2.50 -8.76; Al 2.89 0.00 -8.76; Al -1.44 -2.51 -8.76; Al -2.89 0.00 -8.76; Ti 7.22 0.83 5.69; Ti -7.22 0.83 5.69; Ti 5.78 1.66 8.08; Ti -5.78 1.66 8.08; Al 4.33 2.50 -8.76; Al -4.33 2.50 -8.76; Al 0.00 -5.00 -8.76; Al 1.40 0.81 10.38; Al -1.40 0.81 10.38; Al 0.00 -1.62 10.38; Sc -5.78 0.00 -8.78; Sc 5.78 0.00 -8.78; Ti 7.22 -0.83 8.08; Ti -7.22 -0.83 8.08; Sc 0.00 3.33 10.57; Sc 2.89 -1.67 10.57; Sc -2.89 -1.67 10.57; Al 1.43 -0.82 -11.13; Al 0.00 1.64 -11.13; Al -1.43 -0.82 -11.13; Al 4.38 0.81 10.38; Al -4.38 0.81 10.38; Sc -2.89 1.67 -11.15; Sc 2.89 1.67 -11.15; Sc 0.00 -3.34 -11.15; Al -4.35 -0.82 -11.13; Al 4.35 -0.82 -11.13; Al 5.78 -1.62 10.38; Al -5.78 -1.62 10.38; Al -7.18 0.81 10.38; Al 7.18 0.81 10.38; Al -5.78 1.64 -11.13; Al 5.78 1.64 -11.13; Al -7.21 -0.82 -11.13; Al 7.21 -0.82 -11.13"}, "run_times": ["relaxations with the learned potential PET-MAD, which propose the guest's sites, 3 runs (108 to 156 atoms): 119 to 207 s each on 16 vCPUs (AMD EPYC).", "r²SCAN relaxation, 12 runs (108 to 157 atoms): 79 to 338 s each on 8 vCPUs (AMD EPYC, Intel Xeon).", "r²SCAN single point, with a search for lower electronic states, in the DFT code, 3 runs (108 to 109 atoms): 247 to 416 s each on 8 vCPUs (AMD EPYC).", "PBEsol stresses of the perfect crystal, for its lattice, in the DFT code (4 atoms): 5 s on 16 vCPUs (AMD EPYC).", "PBEsol single point, with a search for lower electronic states, in the DFT code, 2 runs (108 to 109 atoms): 119 to 137 s each on 8 vCPUs (AMD EPYC).", "RPBE stresses of the perfect crystal, for its lattice, in the DFT code (4 atoms): 5 s on 16 vCPUs (AMD EPYC).", "RPBE single point, with a search for lower electronic states, in the DFT code, 2 runs (108 to 109 atoms): 141 to 166 s each on 8 vCPUs (AMD EPYC).", "r²SCAN single point, with a search for lower electronic states, in the DFT code, 7 runs (156 to 157 atoms): 33 to 176 s each on one H200.", "r²SCAN single point, with a search for lower electronic states, in the DFT code, 3 runs (157 atoms): 554 to 828 s each on 16 vCPUs (AMD EPYC, Intel Xeon).", "PBEsol single point, with a search for lower electronic states, in the DFT code (157 atoms): 325 s on 16 vCPUs (Intel Xeon).", "PBEsol single point, with a search for lower electronic states, in the DFT code, 4 runs (156 to 157 atoms): 19 to 54 s each on one H200.", "RPBE single point, with a search for lower electronic states, in the DFT code (157 atoms): 360 s on 16 vCPUs (AMD EPYC).", "RPBE single point, with a search for lower electronic states, in the DFT code, 4 runs (156 to 157 atoms): 28 to 67 s each on one H200.", "r²SCAN relaxation, 2 runs (156 atoms): 20 to 30 s each on one H200.", "r²SCAN relaxation, 4 runs (157 atoms): 535 to 748 s each on 16 vCPUs (AMD EPYC, Intel Xeon)."]}